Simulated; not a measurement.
{"material": "amorphous SiO₂/largely crystalline HfO₂ with an oxide layer of 50% B and 50% Zr", "family": "dipole layers between amorphous silica and largely crystalline hafnia", "design": {"dopant": "B", "codopant": "Zr", "share": 50}, "added_cations_1e14_per_cm2": {"B": 3.63, "Zr": 3.63}, "method": "Learned potentials made this structure. NEP89 quenched the two films, and PET-MAD relaxed them, and then, with every mass set to 25 u, melted the middle of the stack at 5000 K, held it at 3200 K for 4.5 ps, cooled it to 1400 K in 9 ps and then to 100 K, and relaxed it. r²SCAN at 500 eV (PAW, Γ point, dipole correction) then relaxed it for up to 12 steps, towards 0.12 eV/Å. Atoms tagged 0 stayed where the potentials put them, and those tagged 2 moved as one body. The undoped stacks' and crystalline oxides' values were calculated beforehand in the DFT code, with the same PAW files. A threshold shift is the vacuum step of a blank, which is the same stack with a layer of HfO₂, less this stack's.", "check_against_measurements": "This method missed its check: for six elements, differences between mean shifts were 0.32 V off, where 0.25 was allowed and predicting no change gives 0.44. That supports a large change's direction, and not its size. The other quantities are unchecked. No measured shift was compared for B. No measured shift was compared for Zr.", "limits": "There is no silicon channel, gate metal or fixed charge, and the layer was put at the interface by hand. The potentials have no explicit long-range electrostatics. PET-MAD's energies favour large dipoles more than r²SCAN's do, so it probably exaggerates differences between layers. The slab's free faces can set its gap. The melt's height is fixed by an assumed volume for each oxide, which the added thickness mostly repeats.", "note": "This is one small glass. Its step scatters from glass to glass by 0.6 to 1.2 V, depending on the layer, so only the mean of many is a prediction. A state's shares are as the DFT code divides it among the atoms, and another division would give other shares.", "zero_of_the_shifts": "The blank only adds HfO₂ to HfO₂, which should shift nothing, yet its vacuum step lies 0.26 ± 0.05 V from that of the stack with no layer, for an unknown cause. So the zero of these shifts is unsure by about that much, and those from the blank were mostly more negative than the measured ones. This layer's mean shift is negative from the blank and positive from the stack with no layer, so the calculation doesn't show which way it moves a threshold.", "threshold_shift_of_all_cells_V": {"mean": -0.126, "standard_error": 0.064, "cells": 127, "mean_from_the_stack_with_no_layer": 0.138}, "r2SCAN": {"vacuum_step_hafnia_less_silica_eV": -1.026, "slab_gap_eV": 4.175, "highest_filled_state_shares": {"O": 0.94, "Si": 0.0, "Hf": 0.05, "Zr": 0.0, "B": 0.0}, "lowest_empty_state_shares": {"O": 0.4, "Si": 0.0, "Hf": 0.59, "Zr": 0.01, "B": 0.0}, "threshold_shift_V": 0.028, "largest_force_left_eV_per_angstrom": 0.088, "dopants": {"B": {"effective_coordination_number": 2.97, "oxygen_bond_angstrom": 1.37, "share_of_its_oxygens_on_Si": 0.09, "share_of_its_oxygens_on_Hf": 0.36}, "Zr": {"effective_coordination_number": 4.8, "oxygen_bond_angstrom": 2.059, "share_of_its_oxygens_on_Si": 0.16, "share_of_its_oxygens_on_Hf": 0.53}}, "Si_O_Si_bridges": 46, "oxygens_on_one_Si": 4, "O_O_bonds": 0}, "structure_from_the_learned_potentials": {"cell_angstrom": [10.5, 10.5, 29.0], "elements": "O O Si Si Si Si O Si O O O Si O O O O O O O O Si Si Si Si O O O O O O O Si O O O O O O Si O Si O O O Si Si Si Si O O Si Si Si O O O Si O O O O O O Si Si Si O O O O O O Hf O O O Hf O Hf O O Hf Hf O Hf O O O O Hf O Hf Hf O O O O O O O O O O O O O O O O Hf O O Hf Hf O Hf O O O O Hf Hf Hf O Hf Hf Hf Hf O O O O O O Hf O O O O Hf Hf O O Hf Zr O O Zr Zr B O O O O O B B O O O B O O Zr O O", "tags": "0100001111100111010100100100001000100110110110111110111110110001001100001121112222212221222111221122212121111112122221121212122112112221121121211111111111111111111111", "positions_angstrom": [[1.488, 1.186, 7.0], [3.701, 1.272, 10.213], [5.208, 3.607, 6.344], [2.001, 6.512, 8.565], [0.108, 1.765, 7.694], [2.524, 10.424, 6.774], [0.124, 3.725, 11.21], [7.972, 0.963, 12.021], [3.71, 2.581, 12.446], [3.174, 0.001, 12.657], [6.948, 2.191, 12.123], [10.142, 4.735, 7.994], [2.964, 9.984, 8.293], [9.519, 8.67, 10.447], [4.736, 9.451, 10.104], [7.837, 0.091, 13.46], [0.076, 7.246, 5.2], [8.66, 8.12, 12.822], [6.92, 10.474, 6.212], [6.051, 9.042, 12.469], [5.449, 0.636, 6.546], [6.545, 5.991, 6.486], [4.01, 4.081, 12.916], [3.738, 6.014, 6.209], [5.057, 3.62, 7.96], [6.506, 3.819, 10.088], [7.717, 6.801, 5.73], [5.443, 2.107, 5.867], [2.614, 6.814, 5.376], [1.752, 9.341, 5.842], [2.387, 6.876, 10.087], [5.653, 4.68, 9.024], [9.348, 0.839, 7.185], [1.266, 7.563, 7.569], [6.907, 8.002, 10.3], [9.539, 5.99, 7.174], [3.376, 6.123, 7.794], [4.538, 7.298, 11.538], [9.487, 4.848, 10.923], [9.103, 8.836, 6.315], [5.536, 8.459, 11.062], [0.117, 1.771, 9.318], [10.342, 3.314, 7.214], [9.458, 1.463, 11.748], [6.783, 3.747, 11.682], [9.23, 7.217, 6.13], [3.054, 1.305, 11.72], [7.384, 8.944, 13.366], [4.481, 5.282, 9.929], [9.176, 4.652, 9.324], [0.161, 2.138, 10.909], [4.172, 0.146, 9.171], [3.593, 6.162, 10.925], [8.179, 4.547, 11.847], [10.025, 6.298, 11.379], [0.845, 8.361, 12.46], [9.958, 7.863, 11.817], [7.96, 9.428, 8.41], [1.488, 1.538, 11.524], [7.608, 10.475, 10.797], [6.523, 4.466, 5.918], [3.907, 4.44, 5.781], [3.986, 0.092, 6.026], [8.04, 9.134, 9.97], [1.427, 7.761, 5.952], [8.323, 10.082, 6.983], [5.593, 4.363, 12.61], [3.114, 5.196, 12.132], [5.176, 6.732, 6.019], [1.083, 5.178, 8.605], [6.45, 5.825, 8.136], [5.37, 0.556, 8.166], [7.705, 2.041, 19.536], [2.4, 8.256, 19.775], [7.67, 4.344, 21.977], [5.695, 6.207, 16.549], [5.974, 9.714, 18.625], [9.451, 5.856, 20.194], [7.671, 8.125, 23.356], [0.675, 6.878, 21.775], [4.17, 4.35, 21.987], [5.921, 5.461, 22.261], [4.169, 8.128, 23.362], [5.858, 8.262, 20.008], [5.921, 0.217, 22.269], [0.671, 4.349, 21.987], [9.42, 1.579, 23.749], [7.157, 3.204, 17.649], [2.42, 1.584, 23.756], [4.17, 2.88, 23.38], [5.921, 1.581, 23.747], [0.664, 7.004, 19.673], [7.812, 7.081, 19.685], [5.998, 3.128, 19.862], [2.421, 9.276, 23.793], [2.42, 4.029, 23.8], [4.317, 3.27, 17.96], [0.638, 0.452, 18.219], [9.417, 4.024, 23.798], [0.673, 9.603, 21.977], [4.163, 1.631, 21.794], [7.657, 8.56, 18.248], [2.419, 6.834, 23.74], [4.264, 0.688, 18.246], [7.669, 1.626, 21.791], [9.499, 2.909, 19.375], [2.271, 2.928, 19.546], [2.38, 3.513, 16.385], [3.968, 5.778, 18.244], [5.123, 7.997, 15.942], [4.221, 8.491, 17.951], [4.158, 6.879, 21.776], [9.4, 9.729, 18.32], [0.672, 8.126, 23.361], [5.923, 9.272, 23.788], [2.421, 0.222, 22.274], [7.671, 9.599, 21.97], [2.719, 0.15, 16.374], [9.571, 8.304, 19.767], [4.169, 9.604, 21.977], [2.431, 9.831, 18.318], [0.67, 2.879, 23.381], [4.304, 2.025, 19.742], [9.422, 6.829, 23.728], [0.551, 1.755, 19.735], [9.42, 5.46, 22.26], [2.42, 5.466, 22.265], [4.123, 7.188, 19.693], [5.943, 0.589, 20.148], [5.924, 4.026, 23.799], [7.662, 0.579, 18.034], [2.459, 0.444, 20.101], [5.919, 6.832, 23.727], [0.672, 1.631, 21.794], [7.67, 2.877, 23.377], [2.376, 5.666, 20.167], [9.329, 0.442, 20.093], [9.419, 9.27, 23.786], [0.903, 5.715, 18.036], [5.856, 4.814, 18.138], [9.422, 0.216, 22.27], [1.878, 5.598, 15.363], [7.669, 6.873, 21.773], [2.487, 4.494, 18.344], [7.259, 0.446, 15.712], [9.244, 6.657, 16.444], [5.514, 1.532, 15.437], [2.038, 9.319, 13.821], [0.661, 6.9, 16.333], [8.5, 5.624, 16.902], [6.881, 8.588, 14.832], [9.324, 10.017, 16.116], [7.792, 5.733, 18.082], [3.491, 8.257, 14.838], [8.522, 4.472, 16.169], [7.968, 3.265, 16.525], [2.576, 4.444, 15.371], [8.199, 2.184, 15.771], [0.785, 8.377, 17.836], [5.968, 5.781, 19.95], [10.411, 9.828, 15.269], [0.488, 8.531, 15.189], [0.573, 0.166, 14.45], [3.864, 1.743, 16.422], [5.845, 9.788, 16.617], [3.61, 4.126, 14.494]]}, "structure_after_r2SCAN": {"cell_angstrom": [10.5, 10.5, 29.0], "elements": "O O Si Si Si Si O Si O O O Si O O O O O O O O Si Si Si Si O O O O O O O Si O O O O O O Si O Si O O O Si Si Si Si O O Si Si Si O O O Si O O O O O O Si Si Si O O O O O O Hf O O O Hf O Hf O O Hf Hf O Hf O O O O Hf O Hf Hf O O O O O O O O O O O O O O O O Hf O O Hf Hf O Hf O O O O Hf Hf Hf O Hf Hf Hf Hf O O O O O O Hf O O O O Hf Hf O O Hf Zr O O Zr Zr B O O O O O B B O O O B O O Zr O O", "tags": "0100001111100111010100100100001000100110110110111110111110110001001100001121112222212221222111221122212121111112122221121212122112112221121121211111111111111111111111", "positions_angstrom": [[1.488, 1.186, 7.0], [3.729, 1.348, 10.124], [5.208, 3.607, 6.344], [2.001, 6.512, 8.565], [0.108, 1.765, 7.694], [2.524, 10.424, 6.774], [0.177, 3.744, 11.19], [8.043, 0.973, 12.01], [3.794, 2.666, 12.335], [3.363, 0.074, 12.526], [7.022, 2.208, 12.104], [10.142, 4.735, 7.994], [2.964, 9.984, 8.293], [9.6, 8.651, 10.325], [4.753, 9.477, 10.109], [7.893, 0.108, 13.464], [0.076, 7.246, 5.2], [8.788, 8.239, 12.71], [6.92, 10.474, 6.212], [6.126, 9.15, 12.428], [5.449, 0.636, 6.546], [6.545, 5.991, 6.486], [4.095, 4.132, 12.885], [3.738, 6.014, 6.209], [5.057, 3.62, 7.96], [6.528, 3.834, 10.086], [7.717, 6.801, 5.73], [5.443, 2.107, 5.867], [2.614, 6.814, 5.376], [1.752, 9.341, 5.842], [2.41, 6.885, 10.082], [5.653, 4.68, 9.024], [9.348, 0.839, 7.185], [1.266, 7.563, 7.569], [6.95, 8.02, 10.306], [9.539, 5.99, 7.174], [3.376, 6.123, 7.794], [4.593, 7.335, 11.526], [9.546, 4.875, 10.918], [9.103, 8.836, 6.315], [5.585, 8.507, 11.061], [0.128, 1.773, 9.318], [10.342, 3.314, 7.214], [9.532, 1.48, 11.772], [6.848, 3.77, 11.672], [9.23, 7.217, 6.13], [3.134, 1.387, 11.638], [7.464, 8.931, 13.319], [4.489, 5.286, 9.936], [9.19, 4.67, 9.329], [0.214, 2.155, 10.905], [4.172, 0.146, 9.171], [3.632, 6.204, 10.924], [8.236, 4.576, 11.835], [10.106, 6.322, 11.359], [0.969, 8.437, 12.311], [10.068, 7.91, 11.72], [7.96, 9.428, 8.41], [1.556, 1.569, 11.498], [7.716, 10.486, 10.782], [6.523, 4.466, 5.918], [3.907, 4.44, 5.781], [3.986, 0.092, 6.026], [8.099, 9.131, 9.956], [1.427, 7.761, 5.952], [8.323, 10.082, 6.983], [5.677, 4.407, 12.612], [3.182, 5.268, 12.168], [5.176, 6.732, 6.019], [1.083, 5.178, 8.605], [6.45, 5.825, 8.136], [5.37, 0.556, 8.166], [7.958, 2.381, 19.336], [2.673, 8.617, 19.574], [7.936, 4.719, 21.772], [5.824, 6.386, 16.385], [6.228, 10.041, 18.34], [9.719, 6.225, 19.972], [7.937, 8.5, 23.151], [0.942, 7.253, 21.57], [4.437, 4.724, 21.782], [6.187, 5.835, 22.055], [4.435, 8.502, 23.157], [6.115, 8.631, 19.768], [6.187, 0.591, 22.064], [0.937, 4.723, 21.781], [9.686, 1.954, 23.544], [7.468, 3.56, 17.467], [2.686, 1.958, 23.551], [4.436, 3.254, 23.175], [6.187, 1.956, 23.541], [0.935, 7.373, 19.467], [8.078, 7.445, 19.489], [6.235, 3.465, 19.645], [2.687, 9.651, 23.588], [2.686, 4.403, 23.594], [4.53, 3.581, 17.759], [0.907, 0.8, 18.022], [9.683, 4.399, 23.593], [0.939, 9.977, 21.771], [4.429, 2.005, 21.588], [7.941, 8.92, 18.069], [2.685, 7.208, 23.535], [4.545, 1.003, 17.986], [7.935, 2.001, 21.586], [9.754, 3.261, 19.182], [2.527, 3.265, 19.426], [2.418, 3.762, 16.371], [4.234, 6.069, 18.165], [5.278, 8.157, 15.774], [4.482, 8.809, 17.736], [4.425, 7.253, 21.571], [9.676, 10.068, 18.11], [0.938, 8.501, 23.156], [6.189, 9.647, 23.583], [2.687, 0.597, 22.069], [7.937, 9.974, 21.765], [2.962, 0.503, 16.156], [9.86, 8.676, 19.564], [4.435, 9.978, 21.772], [2.686, 10.169, 18.094], [0.936, 3.254, 23.176], [4.553, 2.312, 19.521], [9.688, 7.204, 23.523], [0.797, 2.109, 19.53], [9.687, 5.834, 22.055], [2.686, 5.841, 22.06], [4.394, 7.553, 19.51], [6.214, 0.918, 19.911], [6.19, 4.4, 23.594], [7.9, 0.937, 17.793], [2.762, 0.79, 19.876], [6.185, 7.206, 23.522], [0.938, 2.006, 21.589], [7.936, 3.252, 23.172], [2.593, 6.026, 19.992], [9.574, 0.803, 19.874], [9.685, 9.644, 23.581], [1.211, 6.084, 17.836], [6.108, 5.105, 18.012], [9.688, 0.591, 22.064], [2.018, 5.76, 15.113], [7.935, 7.247, 21.568], [2.733, 4.822, 18.235], [7.522, 0.895, 15.589], [9.543, 7.035, 16.355], [5.782, 1.907, 15.323], [2.164, 9.44, 13.656], [0.959, 7.192, 16.122], [8.732, 6.024, 16.729], [6.958, 8.227, 14.623], [9.53, 10.364, 15.919], [7.981, 6.121, 17.878], [3.498, 8.379, 14.805], [8.751, 4.893, 15.963], [8.257, 3.67, 16.332], [2.632, 4.581, 15.284], [8.518, 2.598, 15.569], [1.075, 8.73, 17.613], [6.252, 6.133, 19.798], [10.573, 10.105, 15.053], [0.573, 8.784, 14.988], [0.772, 0.393, 14.214], [4.056, 2.122, 16.193], [6.212, 9.968, 16.283], [3.672, 4.058, 14.473]]}, "run_times": ["melt and quench of 2 cells with the learned potential PET-MAD, 64 runs (166 atoms): 2,030 to 6,661 s each on 4 vCPUs (AMD EPYC, Intel Xeon).", "r²SCAN relaxation, 127 runs (166 atoms): 93 to 760 s each on 16 vCPUs (AMD EPYC, Intel Xeon).", "HSE06 single point, 4 runs (166 atoms): 392 to 608 s each on 16 vCPUs (AMD EPYC)."]}